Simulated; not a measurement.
{"formula": "Hf2TiSe4", "space_group": "C2/m", "property": "magnetic moments under pressure", "method": {"name": "r²SCAN, from cells of slightly less and more volume with the shape and atoms relaxed, at 0 K", "program": "dft", "known_error": "In our tests of r²SCAN on three strongly magnetic metals, the net moment's fall with pressure was within 12% of the measured one in two of them, but three times too small in YFe₂, and in 29 crystals whose d ln m/d ln V was 1 or more, another meta-GGA found no magnetic order in half, and typically differed by a factor of two in the rest."}, "notes": ["The values leave out spin–orbit coupling.", "The remaining notes are on the crystal's structure and ground state.", "Without a U, r²SCAN can turn an insulating sulfide or selenide with moments into a metal, as r²SCAN did GaV₄S₈ in our tests, though most such metals had no gap in HSE06 either.", "r²SCAN can give a metal moments that are too large, or that the real one lacks, and can choose the wrong order."], "structure": {"cell": {"a": 14.295, "b": 3.639, "c": 6.483, "beta": 116.48}, "sites": [["Hf", "4i", 0.2534, 0, 0.2751], ["Ti", "2a", 0, 0, 0], ["Se", "4i", 0.1152, 0, 0.4469], ["Se", "4i", 0.3727, 0, 0.0392]], "relaxed_in": "r²SCAN", "starting_structure": "a calculated one from the Alexandria database"}, "values": {"log_moment_slope_with_log_volume": 1.82, "hydrostatic_bulk_modulus_GPa": 70.6}, "ground_state": {"method": "r²SCAN", "program": "dft", "energy_above_hull_meV_per_atom": 24, "magnetic_order": "antiferromagnetic"}, "notes_on_the_results": {"notes": ["With 2% less and more volume (steps of 0.02 in ln V), and the shape and atoms relaxed, in the same magnetic order, the pressure changes by +1.50 and −1.32 GPa, which is a bulk modulus of 70.6 GPa. Each 1% of volume changes a by 0.36%, b by 0.37% and c by 0.30%, and the angles too.", "The integral of the spin density's size, which is 0.27 μB per atom, changes by −3.33% when squeezed and by +3.97% when stretched, so d ln m/d ln V is 1.82."]}, "run_times": {"this_property": ["r²SCAN relaxation in a fixed cell, 7 runs (14 atoms, 400 k-points, spin-polarised): from 47 s (3 steps) to 4.8 min (4 steps) on 16 vCPUs, summing to 16 min."]}}